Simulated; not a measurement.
{"series": "Cl crossing amorphous Ta–Si–N with about 2.5 to 3 Ta to each Si", "what_changes": "the share of N", "about": "These values are gathered from the members' own records, and the series may have further members that aren't given here. A pair of members is compared in the methods that have both. The methods disagree on it if two put it in opposite orders, each by more than any stated margin, and it's otherwise too close to tell if one is within that margin. Signs are counted likewise. A percentage is null where the mean size is within the margin. Agreement between methods doesn't show that they're right.", "quantities": [{"quantity": "the solution energy at a cell's lowest site, from the element's gas (or diamond, or α-boron), in eV", "methods_and_checks": ["Plane-wave PAW DFT in VASP 6.6.1, as means over periodic cells of 100 to 120 atoms that learned potentials quenched. The learned potential PET-MAD-S 1.6 mapped the guest's sites and hops. r²SCAN chose among them, and relaxed the lowest site and the highest saddle. PBEsol and RPBE are single points on those structures, scaled to their own volumes of the host, and may themselves prefer others. No value includes vibrations, and the search can miss a lower site or chain. Between the cells of one glass, the activation energy of diffusion has a standard deviation of about 15%. The solution energy's is 0.06 eV for H in alloys and 0.2 eV in nitrides and carbides (of a typical 0.4 eV), 0.2 to 0.3 eV for N, O and F (about 10%), 0.3 to 0.4 eV for B, C and Cl (35 to 50%), and 0.2, 0.45 and 0.7 eV for He, S and Ar (about 20%). Br's is 0.7 eV, as large as its typical value. A smaller difference between two hosts may be chance. This sort of case hasn't been checked against measurements. For H in metallic glasses, the same calculation mostly gave barriers that were too high, by 30 to 80%, and too low a D."], "members": [{"member": "amorphous Ta₇₅Si₂₅", "note": "Its record lists doubts.", "PBEsol": 0.46, "RPBE": 1.16}, {"member": "amorphous Ta₅₀Si₂₀N₃₀", "note": "Its record lists doubts.", "r²SCAN": -0.18, "PBEsol": -0.23, "RPBE": 0.46}, {"member": "amorphous Ta₃₆Si₁₄N₅₀", "note": "The mean activation energies are over only 2 of the 3 cells. Its record lists doubts.", "r²SCAN": -0.93, "PBEsol": -1.09, "RPBE": -0.33}]}, {"quantity": "the activation energy of permeation: the highest saddle on the lowest endless chain, from the element's gas (or diamond, or α-boron), in eV", "methods_and_checks": ["Plane-wave PAW DFT in VASP 6.6.1, as means over periodic cells of 100 to 120 atoms that learned potentials quenched. The learned potential PET-MAD-S 1.6 mapped the guest's sites and hops. r²SCAN chose among them, and relaxed the lowest site and the highest saddle. PBEsol and RPBE are single points on those structures, scaled to their own volumes of the host, and may themselves prefer others. No value includes vibrations, and the search can miss a lower site or chain. Between the cells of one glass, the activation energy of diffusion has a standard deviation of about 15%. The solution energy's is 0.06 eV for H in alloys and 0.2 eV in nitrides and carbides (of a typical 0.4 eV), 0.2 to 0.3 eV for N, O and F (about 10%), 0.3 to 0.4 eV for B, C and Cl (35 to 50%), and 0.2, 0.45 and 0.7 eV for He, S and Ar (about 20%). Br's is 0.7 eV, as large as its typical value. A smaller difference between two hosts may be chance. This sort of case hasn't been checked against measurements. For H in metallic glasses, the same calculation mostly gave barriers that were too high, by 30 to 80%, and too low a D."], "members": [{"member": "amorphous Ta₇₅Si₂₅", "note": "Its record lists doubts.", "r²SCAN": 3.15, "PBEsol": 2.79, "RPBE": 3.34}, {"member": "amorphous Ta₅₀Si₂₀N₃₀", "note": "Its record lists doubts.", "r²SCAN": 3.95, "PBEsol": 3.73, "RPBE": 4.1}, {"member": "amorphous Ta₃₆Si₁₄N₅₀", "note": "The mean activation energies are over only 2 of the 3 cells. Its record lists doubts.", "r²SCAN": 3.84, "PBEsol": 3.57, "RPBE": 4.04}], "agreement": {"margin": 0.05, "all methods": {"on_each_member's_sign": {"agree": 3, "disagree": 0}, "on_each_pair's_order": {"agree": 3, "disagree": 0}}, "PBEsol against r²SCAN": {"on_each_member's_sign": {"agree": 3, "disagree": 0}, "on_each_pair's_order": {"agree": 3, "disagree": 0}, "mean_difference": -0.283, "mean_absolute_difference_as_percent_of_the_mean_size": 7.8, "mean_absolute_difference_in_changes_between_members_as_percent_of_their_mean_size": 17.5}, "RPBE against r²SCAN": {"on_each_member's_sign": {"agree": 3, "disagree": 0}, "on_each_pair's_order": {"agree": 3, "disagree": 0}, "mean_difference": 0.18, "mean_absolute_difference_as_percent_of_the_mean_size": 4.9, "mean_absolute_difference_in_changes_between_members_as_percent_of_their_mean_size": 6.3}}}, {"quantity": "the activation energy of diffusion: the highest saddle on the lowest endless chain, over the lowest site, in eV", "methods_and_checks": ["Plane-wave PAW DFT in VASP 6.6.1, as means over periodic cells of 100 to 120 atoms that learned potentials quenched. The learned potential PET-MAD-S 1.6 mapped the guest's sites and hops. r²SCAN chose among them, and relaxed the lowest site and the highest saddle. PBEsol and RPBE are single points on those structures, scaled to their own volumes of the host, and may themselves prefer others. No value includes vibrations, and the search can miss a lower site or chain. Between the cells of one glass, the activation energy of diffusion has a standard deviation of about 15%. The solution energy's is 0.06 eV for H in alloys and 0.2 eV in nitrides and carbides (of a typical 0.4 eV), 0.2 to 0.3 eV for N, O and F (about 10%), 0.3 to 0.4 eV for B, C and Cl (35 to 50%), and 0.2, 0.45 and 0.7 eV for He, S and Ar (about 20%). Br's is 0.7 eV, as large as its typical value. A smaller difference between two hosts may be chance. This sort of case hasn't been checked against measurements. For H in metallic glasses, the same calculation mostly gave barriers that were too high, by 30 to 80%, and too low a D."], "members": [{"member": "amorphous Ta₇₅Si₂₅", "note": "Its record lists doubts.", "r²SCAN": 2.46, "PBEsol": 2.33, "RPBE": 2.18}, {"member": "amorphous Ta₅₀Si₂₀N₃₀", "note": "Its record lists doubts.", "r²SCAN": 4.13, "PBEsol": 3.96, "RPBE": 3.64}, {"member": "amorphous Ta₃₆Si₁₄N₅₀", "note": "The mean activation energies are over only 2 of the 3 cells. Its record lists doubts.", "r²SCAN": 4.37, "PBEsol": 4.22, "RPBE": 3.94}], "agreement": {"margin": 0.05, "all methods": {"on_each_member's_sign": {"agree": 3, "disagree": 0}, "on_each_pair's_order": {"agree": 3, "disagree": 0}}, "PBEsol against r²SCAN": {"on_each_member's_sign": {"agree": 3, "disagree": 0}, "on_each_pair's_order": {"agree": 3, "disagree": 0}, "mean_difference": -0.15, "mean_absolute_difference_as_percent_of_the_mean_size": 4.1, "mean_absolute_difference_in_changes_between_members_as_percent_of_their_mean_size": 2.1}, "RPBE against r²SCAN": {"on_each_member's_sign": {"agree": 3, "disagree": 0}, "on_each_pair's_order": {"agree": 3, "disagree": 0}, "mean_difference": -0.4, "mean_absolute_difference_as_percent_of_the_mean_size": 10.9, "mean_absolute_difference_in_changes_between_members_as_percent_of_their_mean_size": 11.0}}}]}